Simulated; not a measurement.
{"formula": "Ca4SiN4", "space_group": "P2_1/c", "property": "point defect", "of": {"defect": "interstitial Si"}, "method": {"name": "DD-RSH-CAM supercell at one k-point, with the atoms held where r²SCAN left them after a search in PBEsol, and corrected for its size", "program": "VASP 6.6.1, with our DFT code for the band gap and the permittivities, and pydefect 0.10.1 for the correction"}, "notes": ["Charges from +4 to −2 were calculated, in a supercell of 72 atoms whose images lie 10.9 Å apart. There, at one mean-value k-point, away from Γ, VASP relaxed 28 defect structures with PBEsol, and then, with r²SCAN, the best at each charge that the defect held. A relaxation stops, often at its first step in the second functional, once it is predicted to gain under 4 meV more in the first or 8 meV in the second, and that gain is counted. One that runs out of steps may have up to 50 meV left. The size correction (after Kumagai and Oba) uses a static permittivity of 13.2 to 17.7 by axis.", "Each charge's spin was chosen at a k-point that splits degenerate levels, and in PBEsol unless another came close there, so a higher one may be the true one. Only its likeliest places were calculated, so a lower one may have been missed. Only the nearest neighbours are listed, so longer bonds may be left out.", "The remaining notes are on the crystal's structure and ground state.", "The gap in r²SCAN is typically 20 to 30% too narrow, by our tests."], "caution": "Some of these results are doubtful; see the notes after them.", "structure": {"cell": {"a": 9.138, "b": 5.958, "c": 10.952, "beta": 116.29}, "sites": [["Ca", "4e", 0.0459, 0.0805, 0.3787], ["Ca", "4e", 0.149, 0.0776, 0.154], ["Ca", "4e", 0.3548, 0.6514, 0.2317], ["Ca", "4e", 0.4194, 0.244, 0.4563], ["Si", "4e", 0.233, 0.6464, 0.4516], ["N", "4e", 0.0941, 0.7458, 0.5114], ["N", "4e", 0.1626, 0.0684, 0.8256], ["N", "4e", 0.3001, 0.621, 0.8885], ["N", "4e", 0.3984, 0.5306, 0.6047]], "relaxed_in": "r²SCAN", "starting_structure": "a measured one from the Crystallography Open Database"}, "values": {"host_band_gap_eV": 2.93, "stable_charges": null, "transition_levels": [{"charges": "+4/+3", "above_valence_band_eV": 0.64, "below_conduction_band_eV": 2.29}, {"charges": "+3/+1", "above_valence_band_eV": null, "below_conduction_band_eV": null}, {"charges": "+1/-1", "above_valence_band_eV": 2.31, "below_conduction_band_eV": 0.62}, {"charges": "-1/-2", "above_valence_band_eV": 2.87, "below_conduction_band_eV": 0.06}]}, "ground_state": {"method": "r²SCAN", "program": "our DFT code", "energy_above_hull_meV_per_atom": 0, "magnetic_order": "none"}, "notes_on_the_results": {"notes": ["VASP then ran DD-RSH-CAM on seven of the defect's structures and on the perfect cell, with the atoms held. Those are the states that were stable in r²SCAN or might become so, and the hybrid hasn't tested any other charge. The valence-band top is the perfect cell's highest level, moved by r²SCAN's step from its k-point to the true top, and the gap of 2.9 eV is DD-RSH-CAM's by our DFT code. DD-RSH-CAM's share of exact exchange falls from 100% at short range to 19% at long range, which is the inverse of the crystal's electronic permittivity, and is half way between at 0.4 Å.", "At a charge of +2 it was run only without spin, between two states that have spin. So a lower state there may have been missed, and the level that skips it isn't settled.", "As the Fermi level rises through the gap, the defect's charge seems to go from +4 to +3, then +1, then −1, then −2. (+4/+3) lies 0.64 eV above the valence-band top and 2.29 eV below the conduction-band bottom. (+3/+1) isn't settled, and came out 1.79 eV above the valence-band top and 1.14 eV below the conduction-band bottom. It takes more than one electron at once, but there the charge +2 lies 0.04 eV higher, so near that a negative U isn't shown. (+1/−1) lies 2.31 eV above the valence-band top and 0.62 eV below the conduction-band bottom. It takes more than one electron at once, but there the charge 0 lies 0.06 eV higher, so near that a negative U isn't shown. (−1/−2) lies 2.87 eV above the valence-band top and 0.06 eV below the conduction-band bottom.", "Counting from the valence-band top, the study from r²SCAN's energies, in HSE06's gap of 2.5 eV, has (+4/+3) at 0.37 eV; (+3/+2) at 1.35 eV; (+2/+1) at 1.43 eV; (+1/−1) at 1.82 eV. That puts (+4/+3) 2.10 eV, (+3/+2) 1.11 eV, (+2/+1) 1.03 eV and (+1/−1) 0.64 eV below HSE06's conduction-band bottom.", "At a charge of +1, with one unpaired electron and 58% of the atoms' spin on one Si and one N, it has 2 N at 1.76 to 1.87 Å, and one Ca atom has moved 1.0 Å away from it. At a charge of +3, with one unpaired electron and 60% of the atoms' spin on one Si and two N, it has 3 N at 1.73 to 1.78 Å, and one Ca atom has moved 1.4 Å away from it. At a charge of +4, it has 3 N at 1.67 to 1.71 Å, and one Ca atom has moved 1.4 Å away from it. At a charge of −1, with one unpaired electron and 59% of the atoms' spin on one Si and one N, it has 1 N at 1.75 Å, and one N atom has moved 1.8 Å away from it. At a charge of −2, it has 1 N at 1.85 Å, and one N atom has moved 1.9 Å away from it.", "That near the conduction-band bottom, and at so high a charge, (−1/−2) may not lie in the gap at all, given the error of the correction for the cell's size.", "In the study in r²SCAN, the last hole at a charge of +4 is bound hardly more deeply, if at all, than one that traps itself in the perfect crystal, which gains 0.31 eV with its self-interaction avoided. So it may belong or pass to the host, and that charge may not be stable.", "The remaining notes are on the crystal's structure and ground state.", "Learned potentials relaxed some other structures of this formula and put them higher, and DFT didn't calculate them, so one may still be lower."], "on_the_method": {"known_error": "This sort of defect wasn't checked systematically, but donors' levels deeper than 0.1 eV were 0.4 eV from measured ones on average, and anion vacancies' 0.2 eV."}}, "run_times": {"this_property": ["Our DFT code, r²SCAN DFPT permittivity and Born charges with their ground state (36 atoms, 36 k-points, further k-points of its own for the field's response): 74 s on 16 vCPUs (AMD EPYC).", "Our DFT code, RPA@r²SCAN dielectric matrix at one q-point with its ground state (36 atoms, 2 k-points, 2,230 empty bands, 100 eV screening cutoff): 84 s on 16 vCPUs (AMD EPYC).", "Our DFT code, DD-RSH-CAM single point (36 atoms, 24 k-points): 4.0 min on 32 vCPUs (Intel Xeon).", "Our DFT code, r²SCAN single point (36 atoms, 24 k-points): 13 s on 4 vCPUs (Intel Xeon 6975P-C).", "Our DFT code, HSE06 single point (36 atoms, 24 k-points): 2.1 min on 32 vCPUs (AMD EPYC).", "Our DFT code, r²SCAN single point with band energies (36 atoms, 50 k-points, bands at 4 k-points): 9 s on 16 vCPUs (AMD EPYC).", "Our DFT code, r²SCAN DFPT Γ-point phonons, permittivity and Born charges with their ground state (36 atoms, 36 k-points, further k-points of its own for the field's response): 1.9 min on 16 vCPUs (AMD EPYC).", "pydefect, finite-size charge corrections, 33 runs: 2 to 3 s each on 4 vCPUs, summing to 71 s.", "Its runs, timed or not, include those on the perfect crystal, and the semilocal search for the defect's structures."]}}